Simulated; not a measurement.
{"formula": "YPdPtAl", "space_group": "P-6m2", "property": "optical response and colour of a metal", "method": {"name": "r²SCAN", "program": "dft", "known_error": "In our tests on 21 metals, its reflectance near 633 nm missed the measured one by 4 percentage points in the median, but by 19 to 28 in copper, TiN and AuAl₂, and in an earlier test by 38 in VN."}, "notes": ["The spectrum is that of independent particles, without local fields or spin–orbit coupling. The free electrons' damping isn't calculated, but taken as 0.1 eV. The transitions between bands are smeared by 0.1 eV, and their lifetimes, which would smooth peaks and dips, are left out.", "A reflectance is a flat surface's at normal incidence, and the colour is that of its mirror reflection in daylight. They and ε are means over polarisations. The film is free-standing and has that mean ε, and the sunlight is AM1.5G. The sphere is far smaller than the wavelength, and a value for a range is a mean over photon energy. The dip is the lowest clear local minimum from 390 to 750 nm, and its place is only rough.", "The lowest plasmon is taken as the first energy at which ε₁ rises through zero with an ε₂ under 2, or under 5 if that zero is sharp. The strongest peak of energy loss can lie far higher. Over 8 eV ε₁ often grazes zero, so the plasmon can be many eV wide, and another zero could have counted. Its energy hasn't been tested against measurement."], "values": {"unscreened_plasma_energy_of_free_electrons_eV": 4.76, "least_unscreened_plasma_energy_over_polarisations_eV": 3.7, "polarisation_of_plasmon_and_onset": "across c", "lowest_plasmon_eV": 13.03, "interband_onset_eV": null, "reflectance_percent": {"450 nm": 40, "550 nm": 47, "633 nm": 64, "650 nm": 66}, "permittivity_at_633_nm": {"ε1": -7.0, "ε2": 8.6}, "dip_in_reflectance": {"wavelength_nm": 490, "reflectance_percent": 34}, "interband_ε2": {"0.5 eV": 97, "0.75 eV": 52, "1 eV": 31, "1.25 eV": 19, "1.5 eV": 14, "2 eV": 8.0, "3 eV": 10, "5 eV": 5.7}, "plasmonic_quality_−ε1/ε2_at_633_nm": 0.81, "colour_CIELAB": {"L*": 75, "a*": 13, "b*": 12, "C*": 18}, "sunlight_absorbed_by_an_opaque_piece_percent": 37, "daylight_through_a_10_nm_film_percent": 49, "width_of_hyperbolic_range_eV": 0.0, "absorption_of_a_small_sphere_in_water_um2_per_um3": {"400 to 700 nm": 26, "700 to 1350 nm": 4.7}, "mean_interband_ε2_from_800_to_2500_nm": 38}, "structure": {"cell": {"a": 4.329, "c": 9.217}, "sites": [["Y", "1a", 0, 0, 0], ["Y", "1d", "1/3", "2/3", 0.5], ["Pd", "2g", 0, 0, 0.333], ["Pt", "2h", "1/3", "2/3", 0.1755], ["Al", "2i", "2/3", "1/3", 0.2436]], "relaxed_in": "r²SCAN", "starting_structure": "a calculated one from the Open Quantum Materials Database"}, "ground_state": {"method": "r²SCAN", "program": "dft", "energy_above_hull_meV_per_atom": 19, "magnetic_order": "none"}, "notes_on_the_results": {"notes": ["The free electrons' plasma energy is 4.76 eV (5.2 across c and 3.7 along c). The plasmon is given for light polarised across c, where the crystal conducts best. That polarisation's ε₁ first rises through zero at 2.47 eV, but with an ε₂ of 6.2 that is too damped to count as a plasmon. The lowest zero that is sharp, or has little loss, is the plasmon at 13.03 eV.", "Up to 8 eV, the mean ε₂ of the transitions between bands has local peaks of 10 at 3.0 eV and 7.8 at 5.5 eV. For light polarised across c, the ε₂ of the transitions between bands is already over 1 at 0.3 eV, the lowest energy that is looked at, so no onset is given. A clear window, in which it stays under 1 just above the plasmon, is looked for only where the plasmon lies under 5 eV.", "At 633 nm, by axis, ε is −9.0 + 6.6i across c and −2.9 + 13i along c. Depending on the polarisation, it reflects 71% across c and 51% along c, a contrast of 19 points by the unrounded values.", "Between 0.5 and 5 eV, a small sphere of it in water absorbs with its most prominent peak at 2.27 eV, where its cross-section for each volume is 37 μm² per μm³ and ε is −3.1 + 5.6i for the polarisation that absorbs most. By 5 eV that cross-section has risen further, to 59. The sphere's plasmon needs ε₁ near −3.5 and a small ε₂.", "From 5.69 eV to 7.77 eV, ε₁ is negative for one polarisation and positive for another, and that is the widest of several such stretches. But to count as hyperbolic it has to be larger in size than ε₂ in both, and no such range is 0.05 eV wide. Within that stretch it comes nearest at 6.40 eV, where ε is −1.3 + 5.2i across c and 1.2 + 5.1i along c."]}, "run_times": {"this_property": ["r²SCAN single point with independent-particle optics (8 atoms, 500 k-points, 126 bands, k·p interpolation between the k-points): 68 s on 4 vCPUs (AMD EPYC)."]}}